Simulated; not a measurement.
{"formula": "Nd2AlGe6", "space_group": "C2/m", "property": "surface energy and work function", "of": {"face": "(1 1 -1)", "terminations": ["2 Ge, with Al at 0.10 Å beneath it as cut", "3 Ge, with 2 Nd at 0.26 Å beneath it as cut"]}, "method": {"name": "r²SCAN on a slab", "program": "our DFT code", "known_error": "In our r²SCAN tests, work functions were 0.2 eV too low on average and up to 0.7 (37 faces of 16 crystals), and five elements' mean surface energies within 21% of measurement; compounds' are untested."}, "notes": ["The surface stress is rough: in our test on one face of a metal, it went from 0.8 to 1.9 N/m with the mesh and the thickness.", "The cut breaks 14.5 Nd–Ge (3.13 to 3.39 Å), 4.4 Ge–Ge (2.54 to 2.61 Å), 2.9 Al–Ge (2.57 to 2.65 Å) and 2.9 Nd–Al (3.34 to 3.38 Å) bonds per nm², for the two new faces together.", "The slab's two sides differ, so its energy and stress are their means, and any pair of numbers is in the order of the terminations.", "The slab is bare and stoichiometric. A learned potential (PET-OMat) chose its cut and starting positions, from which r²SCAN relaxed it, with its middle held. A reconstruction may have been missed, and no other thickness was tried.", "The remaining notes are on the crystal's structure and ground state.", "Nd is calculated as trivalent, with its 4f electrons held in the core, so their moment and levels are left out. Its PAW file is pslibrary's, regenerated with an added f projector that was set by agreement with VASP."], "values": {"mean_surface_energy_J_per_m2": 0.85, "work_function_eV": [4.32, 4.14], "mean_tensile_surface_stress_averaged_over_directions_N_per_m": 1.3, "outer_atoms_move_out_from_slab_middle_A": [{"Ge": {"least": -0.36, "greatest": 0.14}}, {"Ge": 0.03}]}, "structure": {"cell": {"a": 8.342, "b": 8.725, "c": 10.712, "beta": 101.71}, "sites": [["Nd", "8j", 0.0873, 0.2474, 0.3365], ["Al", "4i", 0.1988, 0, 0.8044], ["Ge", "4i", 0.0706, 0, 0.1137], ["Ge", "4i", 0.1457, 0, 0.5627], ["Ge", "4i", 0.3631, 0, 0.418], ["Ge", "4i", 0.4898, 0, 0.1143], ["Ge", "8j", 0.2191, 0.288, 0.8859]], "relaxed_in": "r²SCAN", "starting_structure": "a calculated one from the Materials Project", "slab": {"atoms": 36, "thickness_A": 11.1, "surface_cell": {"a": 6.04, "b": 11.53, "gamma": 98.8}}}, "ground_state": {"method": "r²SCAN", "program": "our DFT code", "energy_above_hull_meV_per_atom": 21, "magnetic_order_without_4f_moments": "none"}, "notes_on_the_results": {"notes": ["Another cut of this face gives 0.93 J/m², as the mean of its two sides."]}, "run_times": {"this_property": ["The learned potential PET-OMat, first guess at the structure, which DFT may not use (18 atoms): 13 s on 4 vCPUs (AMD EPYC).", "The learned potential PET-OMat, screening and relaxations of candidate slabs, 3 runs (at most 112 atoms): from 88 s (1 face) to 5.8 min (14 faces) on 16 vCPUs, summing to 9.9 min.", "Our DFT code, r²SCAN relaxation in a fixed cell, 6 runs (cell with vacuum): from 25 s (18 atoms, 36 k-points, 6 steps) to 3.3 min (72 atoms, 12 k-points, 8 steps) on 16 vCPUs (AMD EPYC), summing to 9.3 min.", "Our DFT code, r²SCAN single point, 10 runs: from 13 s (18 atoms, 81 k-points, cell with vacuum) to 4.8 min (72 atoms, 27 k-points, cell with vacuum) on 16 vCPUs, summing to 22 min.", "Together these used 11 vCPU-hours.", "These runs were for 6 cuts of its faces together."]}}